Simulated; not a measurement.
{"material": "amorphous B₀.₅La₀.₅O₀.₉₁N₀.₃₉ on GaN", "family": "amorphous insulators on GaN and silicon carbide", "design": {"channel": "GaN", "host": "B", "guest": "La", "share": 0.5, "nitrogen": 0.3}, "what": "band alignment of amorphous B₀.₅La₀.₅O₀.₉₁N₀.₃₉ on GaN(0001)", "method": "The line-up is the mean of 10 stacks in r²SCAN, and the insulator's edges are the median of 6 vibrating cells in dielectric-dependent PBE0. All were quenched with the learned potential PET-MAD. The channel's edges are HSE06's, with spin–orbit coupling. The code is our DFT code, but for the channel's lattice and spin–orbit shift and the permittivity, which are VASP's. The interfaces are abrupt, with no interlayer. A stack has a gap if r²SCAN gives it over 0.3 eV at its one k-point. The others are averaged in, and the barriers are unsound if they are the majority. The optical permittivity is from r²SCAN in VASP.", "check_against_measurements": {"summary": "Barriers for holes were compared with 18 photoemission values from three groups, mostly of simple oxides on GaN. A change of insulator within one group's values was 0.63 eV off, against 1.03 eV for predicting no change, but among the metal oxides alone it was hardly better than predicting no change. Barriers for electrons failed the same check (1.6 eV off, no better than no change), and oxynitrides, the interface's own dipole and the other properties are unchecked.", "properties": {"barrier for holes": {"bar": "missed, with an error in a change of 0.63 eV, where 0.5 was allowed and predicting no change gives 1.03", "least_change_taken_as_resolved": "0.65 eV"}}, "failed": {"barrier for electrons": "an error in a change of 1.63 eV, against a bar of 0.50 and 1.60 for predicting no change"}}, "known_limit": "Against 12 measured cases on GaN and SiC, ten of this method's conduction edges were within about 0.8 eV, as often high as low. MgO's was about 3 eV too low, and that of an oxide of Al and Ti 1.5 eV too high. So a change in the barrier for electrons between insulators was no better than predicting none.", "caveats": ["By our own rule, a cell is partly crystallised if its cations' strongest Bragg peak is over half a perfect crystal's. Glassy ones have 0.15 to 0.4 of it, and some lie between.", "The hybrid's gaps of these glasses can miss those of real films by about 2 eV either way. Silica's is 9.9 eV against a measured 8.9 (Afanas'ev and Stesmans, 2000), and MgO's barriers on GaN are 2.3 eV for holes and 0.1 for electrons, against a measured 1.2 and 2.8 (Supardan and colleagues, 2019)."], "against_photoemission": "This very pair wasn't compared. In the check's La₂O₃ on GaN, the barrier for holes is 0.97 eV below one group's measured value. Nitrogen moves the valence edge, and this design may miss by another amount.", "percent_of_stacks_with_a_gap": 100.0, "channel_gap_ev": 3.154, "values": {"electron_barrier_ev": 1.954, "hole_barrier_ev": 0.059, "insulator_gap_ev": 5.167, "density_g_cm3": 4.77, "optical_permittivity": 3.831}, "standard_errors_of_sampling": {"electron_barrier_ev": 0.108, "hole_barrier_ev": 0.16, "insulator_gap_ev": 0.128, "density_g_cm3": 0.065, "optical_permittivity": 0.051}, "partly_crystallised_but_counted_with_the_rest": {"stacks": "0 of 10", "cells_of_the_glass": "0 of 6"}, "definitions": "The barrier for holes is the channel's valence edge less the insulator's, and that for electrons is the insulator's conduction edge less the channel's. By our own rule, the glass's valence edge passes over one filled level for every 20 anions, which in oxides usually puts it 0.2 to 0.7 eV under the highest, and with nitrogen can put it further. Its conduction edge passes over up to as many empty levels that are spread over fewer than ten atoms.", "run_times": ["r²SCAN and HSE06 on the channel's crystal in our DFT code (4 atoms): 11 s on 16 vCPUs (Intel Xeon).", "melt, quench and vibrations of the glass with PET-MAD, 6 runs (106 atoms): 2,447 to 2,637 s each on 4 vCPUs (AMD EPYC).", "r²SCAN relaxation of the glass in our DFT code, 6 runs (106 atoms): 281 to 1,489 s each on 16 vCPUs (AMD EPYC, Intel Xeon).", "levels of the glass in our DFT code, once with HSE06 and twice with dielectric-dependent PBE0, 6 runs (106 atoms): 204 to 820 s each on 16 vCPUs (AMD EPYC, Intel Xeon).", "melt and quench of the insulator on the channel with PET-MAD, 10 runs (291 atoms): 855 to 1,903 s each on 16 vCPUs (AMD EPYC, Intel Xeon).", "r²SCAN relaxation of the stack in our DFT code, 10 runs (381 atoms): 616 to 1,017 s each on 16 vCPUs (AMD EPYC, Intel Xeon)."]}